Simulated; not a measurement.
{"formula": "SrPuRuO6", "space_group": "P-31c", "property": "magnetic ground state among collinear orders", "method": {"name": "r²SCAN+U (U = 1 eV on Pu)", "program": "dft", "known_error": "Our tests don't give its error for the magnetic order of a compound of Np or Pu, and it can choose the wrong order, or give one to a crystal that really has none."}, "notes": ["The moments are spins alone, and a site's is that within a sphere whose radius is about 0.4 of its atom's shortest bond. That holds only a third to three quarters of a 4d or 5d ion's spin.", "The moments on plutonium are the spins alone, without the orbital moment, which opposes the spin and is usually as large or larger. The real moments on plutonium, and their order, may be quite different, or they may vanish."], "caution": "Some of these results are doubtful; see the notes after them.", "values": {"magnetic_order": "antiferromagnetic", "kind_of_order_is_decided_in_this_method": true, "net_moment_μB_per_formula_unit": 0.0, "site_moments_μB": {"Pu": [2.81, -2.81], "Ru": [1.51, -1.51], "O": [0.16, -0.16, 0.08, -0.08]}, "list_of_orders": [{"order": "the ground state's order (spins opposed in 1/3 of the Pu–Ru pairs at 3.14 Å and none at 5.29 Å)", "energy_meV_per_magnetic_atom": -6.6}, {"order": "spins opposed in 1/3 of the Pu–Ru pairs at 3.14 Å and half at 5.29 Å", "energy_meV_per_magnetic_atom": -6.4}, {"order": "spins opposed in 1/3 of the Pu–Ru pairs at 3.14 Å and all at 5.29 Å", "energy_meV_per_magnetic_atom": -6.2}, {"order": "spins opposed in 2/3 of the Pu–Ru pairs at 3.14 Å and all at 5.29 Å", "energy_meV_per_magnetic_atom": -5.5}, {"order": "spins opposed in all of the Pu–Ru pairs at 3.14 Å and none at 5.29 Å", "energy_meV_per_magnetic_atom": -1.7}, {"order": "Pu opposed to Ru (spins opposed in all of the Pu–Ru pairs at 3.14 Å and all at 5.29 Å)", "energy_meV_per_magnetic_atom": 0}]}, "structure": {"cell": {"a": 5.447, "c": 10.554}, "sites": [["Sr", "2b", 0, 0, 0], ["Pu", "2c", "1/3", "2/3", 0.25], ["Ru", "2d", "2/3", "1/3", 0.25], ["O", "12i", 0.0248, 0.3801, 0.6468]], "relaxed_in": "r²SCAN+U (U = 1 eV on Pu)", "starting_structure": "a calculated one from the Alexandria database"}, "ground_state": {"method": "r²SCAN+U", "program": "dft", "energy_above_hull_meV_per_atom": 72}, "notes_on_the_results": {"notes": ["By their coarse meshes of k-points, the list's energies can be several meV off.", "Spins are opposed in 1/3 of the Pu–Ru pairs at 3.15 Å. The spins form (100) layers 1.6 to 3.1 Å apart, two up and two down.", "This is the lowest state found from 15 collinear starts. The list's distances and energies, per Pu or Ru atom, are from rougher runs with fewer k-points, on the structure relaxed from parallel spins. With the two compared states relaxed and with the full k-points, this state lies 9.7 meV per Pu or Ru atom below the state that parallel spins led to. Some spins of a parallel start turned over by themselves, so there is no relaxed parallel state to compare with. The list leaves out further states, from −5.3 up.", "In its magnetic order, a distortion strains the crystal by up to 0.2% and shifts atoms by up to 0.02 Å, which is averaged out in the structure that is given.", "The electrons with a U may settle in several states, and this is the lowest that a search found in this cell.", "Its bands and formation energy have no values with spin–orbit coupling, since the run with it ended with other moments than the run without, which may or may not be the coupling's doing.", "The sizes of their spin moments in μB with the coupling, and in brackets without it, are: Pu 2.70 (2.81), Ru 0.53 (1.51), O 0.08 (0.11).", "The crystal has moments on Ru, which has no U, and in our tests on such compounds the gap in r²SCAN+U was typically a third of HSE06's.", "The ground state leaves out spin–orbit coupling, which is strong on Ru, and can change or remove the moments, and with them the order and any gap."]}}